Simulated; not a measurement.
{"step": "Ru(chd)* → Ru* + chd*", "abbreviations": {"chd": "1,3-cyclohexadiene, C6H8"}, "face": "Ru(10-15)", "about": "Part of a network of reactions for the thermal atomic layer deposition of Ru on itself. The slab was cut from the crystal at rev-vdW-DF2's lattice (a = 2.711, c = 4.276 Å), and is 7.2 Å thick, with its lowest 50% of atoms held. It has narrow (0001) terraces, between steps of both close-packed sorts. In rev-vdW-DF2's tests of this slab with Cl, CO and an adatom, a finer k-mesh than the energies' moved an energy of adsorption by up to 0.01 eV (0.6%), a wider cell (where the site was the same) by 0.01 eV (0.6%), and more held layers by 0.13 eV (7.0%), where the percentages are of those energies' mean size.", "method": "Plane-wave PAW DFT in our DFT code. rev-vdW-DF2 made the structures and vibrations, from starts that learned potentials proposed, and r²SCAN+rVV10, optB88-vdW and RPBE are single points on those structures. optB88-vdW is close kin to rev-vdW-DF2, so their agreement shows little, and RPBE has no dispersion, so it binds large fragments too weakly. A star marks what is adsorbed. Each fragment is alone in its cell on a clean face, where a film that grows is crowded and rough. Energies are electronic, with no zero-point energy unless they say so. The slab is Ru80, with its lowest 40 atoms held, in a cell of 1.35 nm² by 25 Å, with a dipole correction. Its k-mesh is 2×2 shifted for structures and 3×3 for energies, which are extrapolated from a Gaussian smearing of 0.2 eV. Each energy had a search for lower electronic states. rev-vdW-DF2's also tested for a magnet, and the other methods have spin only where it found one. Wavenumbers are with the slab held still, so by the reduced mass the stretch of a bond to one of its atoms is too low, by up to about half where that atom is much the lighter. Reactants and products are each at their lowest found, and apart, from runs that aren't among those timed here. Atoms count as bonded within 1.22 times the sum of their covalent radii plus 0.1 Å, and hollows of different stacking aren't told apart.", "search": "The learned potential PET-MAD began 64 scans, and refined the lowest, which it also tried at 24 other places. Another learned potential climbed from 32 copies of the lowest tops. DFT tried 2 of the lowest paths, and a lower one may exist. Moves between sites and conformers are taken to be faster than the step. One calculator jumped between all these structures, which is the likely cause of any warning on its trajectory's energy.", "known_errors": ["Against 15 barriers of small molecules on Ru, Rh, Ir and NiAl, derived from measurements (three are those of functionals that match molecular beams, one of them RPBE), the mean absolute error was 0.41 eV (46% of the mean size) in rev-vdW-DF2, 0.50 (55%) in r²SCAN+rVV10, 0.35 (39%) in optB88-vdW and 0.16 (18%) in RPBE. On average rev-vdW-DF2 put the 7 from the gas 0.56 eV (77%) too low, the 5 splittings on the surface 0.29 eV (31%) too low and the 3 recombinations 0.28 eV (22%) too high. In rev-vdW-DF2, 29 differences between them of over 0.2 eV (0.87 on average) were 58% off, and 86% had the right sign. So rev-vdW-DF2 missed our pass mark (0.2 eV and 25%, with differences under 50% off and 85% right in sign). RPBE met it. Trends between faces are barely tested. No measured case had a halogen, a precursor or a large ligand, or was on Mo or a silicide.", "In all 26 whole reactions that were checked against tabulated enthalpies (of metal halides, carbonyls and RuO₄), all four methods put the way from the gaseous precursor to the film too far uphill, by a mean 1.6 to 1.9 eV a molecule (47% to 57% of the mean size). Their spread doesn't show this error, and how it's shared among the steps is unknown.", "A random 162 steps were searched again on PET-MAD alone, about three times as hard and from another seed. In rev-vdW-DF2 its top was over 0.1 eV lower (about 14% of a typical barrier) in 24, and that much higher in 11. Only 10 of the lower ones were converged saddles that lead to the products, and those were at most 0.5 eV lower.", "As a test of the program alone, VASP made r²SCAN+rVV10 single points on the same structures for 1099 steps of smaller fragments without spin. Its barriers differed from our DFT code's by a mean 0.004 eV (0.6% of their mean size), and by at most 0.03."], "outcome": "The top is a saddle that was converged on DFT's forces, with a negative curvature along its mode. DFT relaxations from its two sides gave the structures before and after it. Those could stop at 0.05 eV/Å, so either may be a shelf and no true minimum.", "top_above_the_reactants_eV": {"rev-vdW-DF2": 0.58, "r²SCAN+rVV10": 0.64, "optB88-vdW": 0.52, "RPBE": 0.56, "range": "0.12 eV, 21% of their mean size (0.12 eV without RPBE)"}, "reaction_energy_eV": {"rev-vdW-DF2": 0.02, "r²SCAN+rVV10": 0.07, "optB88-vdW": -0.05, "RPBE": -0.04, "range": "0.12 eV, of values near zero (0.12 eV without RPBE)", "signs": "differ"}, "rates": {"about": "By transition-state theory, at kT/h over the highest in free energy of the top and the two sides, with no tunnelling, diffusion or count of equivalent paths. Where two fragments meet, a constant is per site, and is to be multiplied by both coverages. The adsorbate's atoms vibrate harmonically on a rigid slab, with imaginary modes and those under 50 cm⁻¹ raised to that, which understates the entropy of what is loosely bound.", "°C": [200, 300, 400], "forward": {"rev-vdW-DF2_zero_point_change_to_the_top_eV": 0.01, "rev-vdW-DF2_prefactor_over_the_top_at_300_°C_per_s": "1.3e+13", "log10_rate_constant_per_s": {"rev-vdW-DF2": [6.8, 8.0, 8.8], "r²SCAN+rVV10": [6.2, 7.4, 8.3], "optB88-vdW": [7.5, 8.5, 9.2], "RPBE": [7.1, 8.2, 8.9], "range": [1.3, 1.1, 0.9], "range_without_RPBE": [1.3, 1.1, 0.9]}}, "backward": {"rev-vdW-DF2_zero_point_change_to_the_top_eV": -0.02, "rev-vdW-DF2_prefactor_over_the_top_at_300_°C_per_s": "4.9e+12", "log10_rate_constant_per_s": {"rev-vdW-DF2": [6.9, 8.0, 8.7], "r²SCAN+rVV10": [6.7, 7.8, 8.6], "optB88-vdW": [6.9, 7.9, 8.6], "RPBE": [6.5, 7.6, 8.4], "range": [0.4, 0.4, 0.3], "range_without_RPBE": [0.2, 0.2, 0.1]}}}, "in_rev-vdW-DF2": {"apart": {"Ru(chd)*": "Ru to 5 Ru; C to 1 Ru; C to 2 Ru", "Ru*": "Ru to 5 Ru", "chd*": "C to 1 Ru (×4)"}, "along_the_path": {"before": {"eV_against_the_top_on_the_structures_mesh": -0.35, "parting_Ru1–C14_Å": 2.49, "bonded": "Ru to 5 Ru; C to 1 Ru (×4)"}, "top": {"eV_against_the_top_on_the_structures_mesh": 0.0, "parting_Ru1–C14_Å": 3.47, "bonded": "Ru to 5 Ru; C to 1 Ru (×4)"}, "after": {"eV_against_the_top_on_the_structures_mesh": -0.09, "parting_Ru1–C14_Å": 3.63, "bonded": "Ru to 5 Ru; C to 1 Ru (×2); C to 2 Ru (×2)"}}, "at_the_top": {"bonds_to_the_slab_Å": {"Ru1–Ru(s)": [2.46, 2.49, 2.57, 2.6, 2.63], "C2–Ru(s)": [2.27], "C4–Ru(s)": [2.21], "C6–Ru(s)": [2.22], "C14–Ru(s)": [2.23]}, "own_bonds_Å": {"C2–C4": 1.42, "C4–C6": 1.43, "C6–C8": 1.52, "C8–C11": 1.54, "C2–C14": 1.44, "C11–C14": 1.52}, "bader_charge_e": -0.36, "bader_charges_e": {"Ru1": -0.06, "C2": -0.1, "C4": -0.1, "C6": -0.16, "C8": 0.04, "C11": 0.06, "C14": -0.17}, "work_function_eV": {"clean": 4.87, "with_it": 4.25}, "d_band_centre_of_the_bonded_atoms_when_clean_eV": -1.43, "largest_move_of_a_slab_atom_Å": 0.16, "wavenumbers_cm-1": "102i 57 64 120 128 162 190 192 259 297 362 461 509 560 685 777 786 812 866 869 897 943 979 994 1051 1087 1112 1164 1200 1252 1277 1306 1338 1390 1408 1418 1431 2793 2815 2870 2888 2910 2922 3050 3074", "structure_Å": "Ru1 0.00 0.00 0.54; C2 3.50 -2.99 1.94; H3 4.48 -2.52 1.99; C4 3.39 -4.40 2.03; H5 4.28 -5.03 2.16; C6 2.09 -4.97 1.80; H7 2.02 -6.08 1.87; C8 0.83 -4.25 2.25; H9 0.07 -4.31 1.45; H10 0.40 -4.78 3.12; C11 1.08 -2.77 2.62; H12 0.18 -2.18 2.38; H13 1.24 -2.69 3.71; C14 2.31 -2.17 1.94; H15 2.51 -1.12 2.22; Ru(s) 0.12 -1.47 -1.47; Ru(s) -0.20 1.37 -1.49; Ru(s) -2.28 -0.30 -0.68; Ru(s) 2.27 -1.18 -0.06; Ru(s) 1.97 1.50 -0.13; Ru(s) 2.74 -3.86 -0.01"}}, "run_times": ["a search for a fragment's poses with the learned potential PET-MAD (95 atoms): 909 s on 16 vCPUs (AMD EPYC).", "a search for a step's saddles with the learned potential PET-MAD (95 atoms): 3,457 s on 16 vCPUs (AMD EPYC).", "rev-vdW-DF2 search for a saddle and its ends in our DFT code, with the learned potential PET-MAD choosing the steps (95 atoms): 2,411 s on 16 vCPUs (Intel Xeon).", "rev-vdW-DF2 relaxation of a slab in our DFT code (80 atoms): 45 s on 16 vCPUs (AMD EPYC).", "rev-vdW-DF2 single point on a slab in our DFT code, with a search for lower electronic states, 3 runs (80 to 95 atoms): 31 to 437 s each on 16 vCPUs (AMD EPYC).", "r²SCAN+rVV10 single point on a slab in our DFT code, with a search for lower electronic states, 2 runs (80 to 95 atoms): 170 to 383 s each on 16 vCPUs (AMD EPYC, Intel Xeon).", "optB88-vdW single point on a slab in our DFT code, with a search for lower electronic states, 2 runs (80 to 95 atoms): 45 to 271 s each on 16 vCPUs (AMD EPYC, Intel Xeon).", "RPBE single point on a slab in our DFT code, with a search for lower electronic states, 2 runs (80 to 95 atoms): 39 to 49 s each on 16 vCPUs (AMD EPYC).", "searches for saddles and their ends with a learned potential, and not DFT (95 atoms): 42 s on one shared H100.", "rev-vdW-DF2 force constants of an adsorbate by finite differences in our DFT code, 3 runs (95 atoms): 636 to 1,044 s each on 16 vCPUs (AMD EPYC)."]}